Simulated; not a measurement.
{"property": "XPS core-level shifts at a defect", "host": "zinc-blende InP", "formula": "InP", "space_group": "F-43m", "defect": "Mg on a site of In next to a vacancy of P", "symbol": "Mg_In–v_P(0)", "charge": 0, "series": ["Core-level shifts of Mg in zinc-blende InP", "Core-level shifts of the host's atoms around a guest on a site of In next to a vacancy of P in zinc-blende InP"], "method": "Every value is calculated by DFT, and not measured, in the plane-wave PAW program VASP 6.6.1. The cell has 216 sites, on a lattice from r²SCAN in our DFT code, with one mean-value k-point, a cutoff of 320 eV and the PAW files In, Mg_GW and P_GW. The In that gets a hole has In_d instead, whose d shell is in the valence, both with the hole and without, but not in the relaxation or the table of atoms. The start is the lowest state of this charge in an earlier search of many sites, shapes and spins, in r²SCAN and HSE06. Its relaxation is in the meta-GGA r²SCAN, as a closed shell. That state's bonds, charges and core levels are used to choose at most three atoms, within 5.5 Å of the defect. On that structure, r²SCAN, the screened hybrid HSE06 and the GGA PBEsol give each one's binding energy as the difference of two total energies (ΔSCF), without and with a whole core hole. Its electron leaves the cell, the valence electrons relax, and the atoms and the other core electrons are held. The hole has no spin, and there is no spin–orbit coupling. Such an energy holds a constant of the PAW file, so only its shift is given, from a reference in the same supercell. Our own code aligns each cell with the perfect one by its far atoms' core levels, and takes out the potential of a charged defect's images, as Kumagai and Oba's point charges (Phys. Rev. B 89, 195205) in the crystal's calculated static permittivity. Bader charges are from critic2, with the smooth valence density summed in the whole density's basins, so they can differ from all-electron ones. The warm-ups start from neutral atoms' density, which in a charged cell draws a harmless warning from VASP's mixer (BRMIX).", "definitions": "A positive shift is to a higher binding energy. It's that between two peaks of one sample, with one Fermi level, in the limit of few defects. A defect that moves the Fermi level also moves all the peaks together, which isn't counted. A charged defect's own potential is counted, with no screening by free carriers or by a nearby defect of the other sign. The initial-state part is from the Kohn–Sham core level in the ground state, and the screening part is the rest, which is negative where the electrons screen the hole better than at the reference. The final state is the one that an SCF with a closed shell reached, and there are no satellites, widths or intensities. Few atoms lie beside a dilute defect, so a shift doesn't show that its peak could be seen. A small v is a vacancy.", "lab_check": "This method missed its lab check, whose mark was a mean miss of 25%. On 36 shifts of a host's atom with one or two known bonds changed, r²SCAN's mean miss was 0.63 eV, or 56% of the measured shifts' mean size (59% in HSE06 and 52% in PBEsol). Of the 34 that were measured at 0.3 eV or more, it gave 33 the right sign and 1 almost no shift, but it gave the smaller shift of Si–H in silicon the wrong sign. All are lines of O, C, Si, Ge or As, so no metal's line was checked, and none was measured at a lone defect in a bulk crystal. They are of the same bond at a surface, at an interface or in a film, where its strain, screening and charge differ. Our shift was too large in 13 of the 14 where our defect was charged (mostly O–H), and too small in 15 of the 22 where it was neutral. On 6 shifts between two forms of a guest, mostly in heavily doped or implanted samples, r²SCAN's mean miss was 2.55 eV (89%), with every sign right. Most of that miss is from two shifts in SiO₂ between forms of opposite charge, which it made about 2.5 times too large.", "known_error": "In our tests in r²SCAN, a cell about twice as large moved 35 shifts at 16 charged defects by a mean 0.02 eV (1.5% of their mean size) and at most 0.08, and 12 shifts at 6 neutral ones by a mean 0.04 eV (6%) and at most 0.15, at a deep defect in silicon. A cutoff of 600 eV with harder PAW files for the light elements moved 20 shifts by a mean 0.01 eV (0.7%). Like atoms' core levels in the perfect cells differ by up to 0.04 eV, and mostly by under 0.01, so a shift of under 0.1 eV means little. Searching 61 defects again, with three times the random moves, found a lower state at 7 of their 183 stable charges (4%).", "notes": ["Any electrons in the empty site are counted in its neighbours' Bader charges, and can be shared out unevenly among like atoms, so only their sum is reliable.", "With one k-point, atoms that should be alike beside a deep defect in silicon can differ in their places and shifts, and the most shifted of them is the one given. This host's narrow gap probably gives it the same error.", "In our test on one pair of gas molecules, the frozen core of this PAW file for Mg made the Mg 2p shift 13% larger than all-electron ΔSCF's in PySCF.", "In our tests on a few gas molecules, the frozen core of this PAW file for P made P 2p shifts about 8% larger than all-electron ΔSCF's in PySCF."], "lines": [{"line": "Mg 2p", "atom": "Mg1", "which": "the defect's own Mg", "neighbours_in_r²SCAN": "3 P at 2.45 to 2.46 Å", "Bader_charge_in_r²SCAN_e": 1.51, "against": "the line of Mg_In(-1) in the same crystal", "shift_eV": {"r²SCAN": 0.91, "HSE06": 0.96, "PBEsol": 0.86}, "agreement_between_methods": "The three methods agree on the sign. They span 0.10 eV, or 11% of their mean size.", "parts_in_r²SCAN_eV": {"initial_state": 0.95, "screening": -0.04}, "alignment_and_images_included_in_r²SCAN_eV": 0.14, "reference_sites_in_r²SCAN": [{"neighbours": "4 P at 2.51 Å", "Bader_charge_e": 1.55}]}, {"line": "P 2p", "atom": "P4", "which": "the P whose bonds the defect changes most, or one of several such, which is on or near a site of its own, 2.5 Å from the nearest part of the defect", "neighbours_in_r²SCAN": "1 Mg at 2.45 Å and 3 In at 2.54 to 2.55 Å", "Bader_charge_in_r²SCAN_e": -1.11, "against": "the line of P in the perfect crystal", "shift_eV": {"r²SCAN": -0.35, "HSE06": -0.36, "PBEsol": -0.34}, "agreement_between_methods": "The three methods agree on the sign. They span 0.02 eV, or 6% of their mean size.", "parts_in_r²SCAN_eV": {"initial_state": -0.44, "screening": 0.09}, "alignment_and_images_included_in_r²SCAN_eV": -0.06, "reference_sites_in_r²SCAN": [{"neighbours": "4 In at 2.56 Å", "Bader_charge_e": -0.82}]}, {"line": "In 3d", "atom": "In2", "which": "the In whose bonds the defect changes most, or one of several such, which is on or near a site of its own, 2.1 Å from the nearest part of the defect", "neighbours_in_r²SCAN": "3 P at 2.60 to 2.66 Å and 1 In at 3.23 Å", "Bader_charge_in_r²SCAN_e": 0.53, "against": "the line of In in the perfect crystal", "shift_eV": {"r²SCAN": -0.04, "HSE06": 0.01, "PBEsol": -0.06}, "agreement_between_methods": "The three methods agree that it's within 0.1 eV of zero. They span 0.07 eV.", "parts_in_r²SCAN_eV": {"initial_state": 0.14, "screening": -0.18}, "alignment_and_images_included_in_r²SCAN_eV": -0.06, "reference_sites_in_r²SCAN": [{"neighbours": "4 P at 2.56 Å", "Bader_charge_e": 0.82}]}], "structure_in_r²SCAN": {"shape": "One Mg lies on a 4-fold site of In, with 3 P at 2.45 to 2.46 Å. A 4-fold site of P is empty, 2.80 Å from the Mg. Of the host's other atoms, these have drawn together: In–In from 4.18 to 3.23 Å.", "largest_force_eV_per_Å": 0.03, "triplet_above_the_closed_shell_at_this_structure_and_k_point_eV": 1.47, "references": {"Mg_In(-1)": "One Mg lies on a 4-fold site of In, with 4 P at 2.51 Å."}, "primitive_cell_Å": ["2.9534 -2.9534 0.0000", "-2.9534 0.0000 -2.9533", "2.9534 2.9534 0.0000"], "supercell_matrix": [[-3, -6, -3], [-3, 0, 3], [-3, 0, -3]], "nearest_image_Å": 17.7}, "run_times": ["r²SCAN relaxation in VASP, with core levels and a triplet's single point, 2 runs (215 to 216 atoms): 1,420 to 1,840 s each on 16 vCPUs (AMD EPYC).", "r²SCAN relaxation of the perfect cell in VASP, with core levels (216 atoms): 286 s on 16 vCPUs (Intel Xeon).", "r²SCAN single point in VASP, and its Bader charges in critic2, 3 runs (215 to 216 atoms): 356 to 461 s each on 16 vCPUs (AMD EPYC).", "r²SCAN single points without a core hole and with each, in VASP, from a semilocal warm-up, 5 runs (215 to 216 atoms): 763 to 1,619 s each on 16 vCPUs (AMD EPYC, Intel Xeon).", "HSE06 single point without a core hole, in VASP, from a semilocal warm-up, 5 runs (215 to 216 atoms): 1,389 to 3,029 s each on 16 vCPUs (AMD EPYC).", "HSE06 single point with a core hole, in VASP, from a semilocal warm-up, 6 runs (215 to 216 atoms): 1,617 to 2,738 s each on 16 vCPUs (AMD EPYC).", "PBEsol single points without a core hole and with each, in VASP, from a semilocal warm-up, 5 runs (215 to 216 atoms): 291 to 1,504 s each on 16 vCPUs (AMD EPYC).", "PBEsol single point without a core hole, in VASP, from a semilocal warm-up (216 atoms): 126 s on 16 vCPUs (Intel Xeon)."]}